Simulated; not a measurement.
{"formula": "RbAg2AsS4", "space_group": "I-42m", "property": "spin–orbit splittings at the band edges", "method": {"name": "r²SCAN with spin–orbit coupling", "program": "dft", "known_error": "In our tests on 11 semiconductors with no atom heavier than tellurium, r²SCAN's split-off energies were typically 5% under the measured ones (in Carrier and Wei, arXiv:cond-mat/0403409), while its gaps are usually too narrow, and its spin splittings have had only one test against measurement (Sakano et al., arXiv:1205.3005)."}, "notes": ["The bands, and so the gap, were made self-consistent with spin–orbit coupling, with no atom moved.", "Coordinates of k are in the reciprocal axes of the conventional cell.", "The remaining notes are on the crystal's structure and ground state.", "r²SCAN+rVV10 puts Cu's and Ag's filled d levels too high, so such a compound's gap is typically 0.6 to 1.1 eV too narrow, and can close."], "values": {"r²SCAN_gap_without_the_coupling_eV": 1.0, "r²SCAN_gap_with_the_coupling_eV": 1.0, "valence_top_at": "zone-boundary point k = (0, 0, 1)", "conduction_bottom_at": "Γ", "valence_spin_splitting_meV": 0, "valence_spin_splitting_coefficient_α_eV_Å": "under 0.05", "conduction_spin_splitting_meV": 0, "conduction_spin_splitting_coefficient_α_eV_Å": "under 0.05"}, "structure": {"cell": {"a": 6.754, "c": 8.339}, "sites": [["Rb", "2a", 0, 0, 0], ["Ag", "4d", 0, 0.5, 0.25], ["As", "2b", 0, 0, 0.5], ["S", "8i", 0.1877, 0.1877, 0.3512]], "relaxed_in": "r²SCAN+rVV10", "starting_structure": "a calculated one from the Open Quantum Materials Database"}, "ground_state": {"method": "r²SCAN+rVV10", "program": "dft", "energy_above_hull_meV_per_atom": 0, "magnetic_order": "none"}, "notes_on_the_results": {"notes": ["Without the coupling, neither edge is a threefold level that lies clear of the other bands, so no split-off energy is given.", "Spins at the valence edge: the band's two branches lie within 1 meV of each other. Near the zone-boundary point k = (0, 0, 1) they have no splitting that is linear in k, or one with a coefficient under 0.05 eV Å. The fit gives about 0.033, which is too small to be resolved here.", "Spins at the conduction edge: the band's two branches lie within 1 meV of each other. Near Γ they have no splitting that is linear in k, or one with a coefficient under 0.05 eV Å. The fit gives about 0.023, which is too small to be resolved here."]}, "run_times": {"this_property": ["r²SCAN single point, 2 runs (8 atoms): 9 s (75 k-points) and 14 s (192 k-points) on 4 vCPUs (Intel Xeon).", "r²SCAN single point with band energies, 2 runs (8 atoms, 75 k-points): 12 s (bands at 13 k-points) and 20 s (bands at 59 k-points) on 4 vCPUs (Intel Xeon).", "r²SCAN+SOC single point with band energies (8 atoms, 75 k-points, with a search for the band edges over many further k-points): 27 s on 16 vCPUs (Intel Xeon).", "Together these used 11 vCPU-minutes."]}}